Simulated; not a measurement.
{"formula": "CuInZrS3", "space_group": "P2_1/m", "property": "relaxed structure and formation energy", "method": {"name": "r²SCAN", "program": "dft", "known_error": "On compounds other than oxides and halides in our tests, it missed measured formation enthalpies by 0.06 eV per atom and volumes by 1.6% on average. Its competing phases and elements may have used any of our builds. Put on one zero, their energies agreed within 0.13 meV per atom in nine of ten, but about one magnetic run in fifty ended in another state."}, "notes": ["A learned potential took the relaxation's first steps, and DFT finished it. No distortion of lower symmetry was looked for, except any that an order of spins or orbitals brings, so the crystal may be unstable against one.", "The hull is built from a list of measured and predicted phases of these elements, in the same method. Most of those were relaxed by a learned potential and then loosely by DFT, which in a few left the potential's cell as it was.", "In our tests the cohesive energies of 22 transition metals missed by 0.4 eV per atom on average, and a compound carries its elements' errors in proportion.", "A label such as S1 counts that element's sites, in the structure's order.", "Our list of phases has no other structure of this formula, so none was compared.", "r²SCAN puts Cu's and Ag's filled d levels too high, so such a compound's gap is typically 0.6 to 1.1 eV too narrow, and can close."], "caution": "Some of these results are doubtful; see the notes after them.", "values": {"formation_energy_eV_per_atom": -1.088, "energy_above_hull_meV_per_atom": 49, "cohesive_energy_eV_per_atom": 4.56, "band_gap_eV": 0.67, "gap_is_direct": false, "least_direct_gap_eV": 0.73, "density_g_per_cm3": 4.59, "volume_Å3_per_atom": 22.05, "magnetic_order": "none", "dimensions_of_bonding": 3, "is_polar": false, "nearest_neighbours_Å": {"Cu–S": 2.3, "Zr–S": 2.51, "In–S": 3.14}, "neighbours": {"Cu": "4 S (1 at 2.30, 2 at 2.35 and 1 at 2.38 Å), 2 Cu at 2.67 Å and 2 Zr at 2.97 Å [CuS₄ tetrahedron, angles 105 to 111°]", "In": "7 S at 3.14 to 3.47 Å and 2 In at 3.72 Å", "Zr": "6 S at 2.51 to 2.65 Å, 2 Cu at 2.97 Å and 2 Zr at 3.72 Å [ZrS₆ octahedron, angles 82 to 98°]", "S1": "1 Cu at 2.30 Å, 2 Zr at 2.56 Å and 2 In at 3.21 Å", "S2": "3 Zr (2 at 2.63 and 1 at 2.65 Å) and 2 In at 3.14 Å", "S3": "3 Cu (2 at 2.35 and 1 at 2.38 Å), 1 Zr at 2.51 Å and 3 In (2 at 3.30 and 1 at 3.47 Å)"}, "shortest_distances_of_other_pairs_Å": {"Cu–In": 3.75, "In–Zr": 3.99}, "lowest_mixture_of_other_formulas": [{"formula": "CuZr2S4", "space_group": "Fd-3m", "share_of_atoms": 0.583, "formation_energy_eV_per_atom": -1.546, "structure_is_from": "the Materials Project"}, {"formula": "InS", "space_group": "P6_3/mmc", "share_of_atoms": 0.333, "formation_energy_eV_per_atom": -0.707, "structure_is_by_analogy": true}, {"formula": "Cu", "share_of_atoms": 0.083}], "energy_above_that_mixture_meV_per_atom": 49}, "structure": {"cell": {"a": 7.804, "b": 3.725, "c": 9.836, "beta": 112.27}, "sites": [["Cu", "2e", 0.0765, 0.25, 0.1023], ["In", "2e", 0.2819, 0.25, 0.8049], ["Zr", "2e", 0.6973, 0.25, 0.6631], ["S", "2e", 0.0774, 0.25, 0.3362], ["S", "2e", 0.5534, 0.25, 0.3725], ["S", "2e", 0.7623, 0.25, 0.9333]], "relaxed_in": "r²SCAN", "before_relaxation": {"source": "a calculated one from the Open Quantum Materials Database", "space_group": "P2_1/m", "cell": {"a": 7.897, "b": 3.732, "c": 9.681, "beta": 111.67}, "sites": [["Cu", "2e", 0.0771, 0.25, 0.1035], ["In", "2e", 0.2761, 0.25, 0.7953], ["Zr", "2e", 0.6993, 0.25, 0.663], ["S", "2e", 0.0795, 0.25, 0.344], ["S", "2e", 0.5484, 0.25, 0.3687], ["S", "2e", 0.763, 0.25, 0.9377]]}}, "notes_on_the_results": {"notes": ["With a gap as narrow as this crystal's, r²SCAN can put the wrong valley lowest, as it does in Ge.", "Through its 4 S, Cu shares edges with 2 Cu, 3 In and 2 Zr, and corners with 2 Cu (Cu–S–Cu 105°), 5 In and 1 Zr. Through its 7 S, In shares faces with 2 In and 1 Zr, edges with 3 Cu, 2 In and 1 Zr, and corners with 5 Cu and 8 Zr. Through its 6 S, Zr shares a face with 1 In, edges with 2 Cu, 1 In and 4 Zr, and corners with 1 Cu and 8 In.", "The formation energy is relative to fcc Cu, tetragonal In, ω-Zr (lower in r²SCAN than its usual form) and orthorhombic S₈.", "The InS in the mixture lies 5 meV per atom below a measured form, which is in space group Pnnm (COD 1540925).", "No moments survive from a start with parallel spins.", "The band gap is indirect, from Γ to a point near k = (0.11, 0, 0.2). At their nearest, the two edges' k-points lie 0.20 Å⁻¹ apart. The least direct gap lies at a point near k = (0.07, 0, 0.12). Here k is in the reciprocal axes of the conventional cell."]}, "run_times": {"relaxation_and_ground_state": ["The learned potential PET-MAD, first guess at the structure, which DFT may not use (12 atoms): 10 s on 4 vCPUs (Intel Xeon).", "r²SCAN single point, 2 runs (12 atoms): 15 s (36 k-points, spin-polarised) and 20 s (144 k-points) on 4 vCPUs (AMD EPYC).", "r²SCAN relaxation, 2 runs (12 atoms): 9 s (144 k-points, 2 steps) and 12 s (72 k-points, 10 steps) on 16 vCPUs (AMD EPYC).", "r²SCAN single point with band energies (12 atoms, 100 k-points, bands at 161 k-points): 11 s on 16 vCPUs (AMD EPYC).", "r²SCAN single point with band energies, 2 runs (12 atoms, 100 k-points): 16 s (bands at 11 k-points) and 22 s (bands at 34 k-points) on 4 vCPUs (AMD EPYC).", "Together these used 14 vCPU-minutes."]}}